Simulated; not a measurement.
{"formula": "Na3ErV2O8", "space_group": "P2_1/c", "property": "electronic permittivity and Born charges", "method": {"name": "HSE06 perturbation theory, with the ions held, on the structure from r²SCAN", "program": "our DFT code", "known_error": "In our tests of HSE06 on 19 crystals without moments, the electronic permittivity was typically 2% from the measured one, and at worst 35% too low, but no tested crystal had 4f in the core."}, "notes": ["The indices and the reflectance, at normal incidence, hold well below the gap and above the vibrations, and the polarisability is by Clausius and Mossotti's relation. A single permittivity is a mean over directions, and the single index and the reflectance follow from the mean electronic permittivity. The principal indices are listed lowest first, and the birefringence is their spread.", "Tensors have x along a and y in the plane of a and b, and a Born tensor is that of the atom at its site's listed position, with a row for each direction of the field. An element's sites are numbered in the structure's order.", "The structure's stability wasn't tested in HSE06.", "The remaining notes are on the crystal's structure and ground state.", "Er is calculated as trivalent, with its 4f electrons held in the core, so their moment and levels are left out. Its PAW file is pslibrary's, regenerated with an added f projector that was set by agreement with VASP.", "The gap in r²SCAN is usually too narrow, but the 4f levels that are left out, above all Pr's and Tb's, can really lie inside a wide gap, and make the real one narrower still."], "structure": {"cell": {"a": 5.466, "b": 9.702, "c": 8.77, "beta": 125.48}, "sites": [["Na", "2a", 0, 0, 0], ["Na", "4e", 0.3013, 0.1416, 0.793], ["Er", "2d", 0.5, 0, 0.5], ["V", "4e", 0.2063, 0.6824, 0.2227], ["O", "4e", 0.1373, 0.1309, 0.4705], ["O", "4e", 0.1957, 0.6418, 0.758], ["O", "4e", 0.2658, 0.5986, 0.4064], ["O", "4e", 0.4897, 0.6379, 0.199]], "relaxed_in": "r²SCAN", "starting_structure": "a calculated one from the Materials Project"}, "values": {"electronic_permittivity": 3.11, "refractive_index": 1.76, "principal_refractive_indices": [1.735, 1.775, 1.777], "birefringence": 0.042, "reflectance_below_the_gap": 0.076, "electronic_polarisability_Å3_per_formula_unit": 18.6, "electronic_permittivity_tensor": [[3.15, 0, -0.02], [0, 3.15, 0], [-0.02, 0, 3.01]], "born_charges_e": [{"site": "Na1", "mean": 1.2, "tensor": [[1.19, 0.01, 0.13], [-0.08, 1.25, -0.18], [-0.2, 0.06, 1.14]]}, {"site": "Na2", "mean": 1.13, "tensor": [[1.08, 0.11, 0.03], [0.02, 1.11, 0.01], [0.04, 0.04, 1.2]]}, {"site": "Er", "mean": 4.43, "tensor": [[4.67, 0.27, -1.0], [0.02, 4.81, 0.85], [0.59, -0.55, 3.81]]}, {"site": "V", "mean": 3.61, "tensor": [[3.74, 0.23, 0.27], [-0.25, 3.57, 0.26], [-0.28, 0.52, 3.52]]}, {"site": "O1", "mean": -1.96, "tensor": [[-2.23, 0.76, -1.12], [0.67, -1.37, 0.53], [-1.19, 0.78, -2.28]]}, {"site": "O2", "mean": -2.04, "tensor": [[-1.07, 0, -0.06], [-0.2, -3.6, 0.95], [-0.04, 0.96, -1.46]]}, {"site": "O3", "mean": -1.51, "tensor": [[-1.08, -0.39, 0.6], [-0.33, -1.31, 0.63], [0.59, 0.79, -2.16]]}, {"site": "O4", "mean": -2.03, "tensor": [[-3.38, 0.91, 0.71], [0.88, -1.43, -0.37], [0.69, -0.51, -1.3]]}]}, "ground_state": {"method": "r²SCAN", "program": "our DFT code", "energy_above_hull_meV_per_atom": 0, "magnetic_order_without_4f_moments": "none"}, "run_times": {"this_property": ["Our DFT code, HSE06 single point (28 atoms, 8 k-points): 92 s on 16 vCPUs (Intel Xeon).", "Our DFT code, HSE06 DFPT permittivity and Born charges with their ground state (28 atoms, 8 k-points): 5.1 min on 16 vCPUs (AMD EPYC).", "Together these used 1.8 vCPU-hours."]}}